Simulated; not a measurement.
{"material": "amorphous Zr₅₇Y₄₃ oxynitride with 16% N", "family": "amorphous high-κ oxides", "design": {"base": "Y", "second": "Zr", "second_percent": 57, "third": null, "third_percent": 0, "fourth": null, "fourth_percent": 0, "nitrogen": 16}, "nominal_atomic_percent": {"N": 9.97, "O": 52.34, "Y": 16.21, "Zr": 21.49}, "method": "One cell of this glass, which learned potentials quenched from the melt and DFT then relaxed. One cell's values scatter about the glass's. Springs kept the hot anions from pairing. So fast a quench leaves more disorder than a real glass has, and the composition may really crystallise or unmix. VASP then calculated the cells in r²SCAN+rVV10 at one k-point, without spin. A cell counts as relaxed if no force is over 0.15 eV/Å. A learned potential proposes how the ions follow a strain or a field, and directions in which it slides are pinned. That can leave one cell's modulus a fifth too high. The moduli are Voigt's averages, an upper bound. Neighbours are counted within 1.32 times the cation's usual distance to its three nearest anions, and their means are over the cations. The mean bond length averages each kind of bond's median. The formation energy is from the elements' crystals and molecules, whose runs had their own cutoff and k-meshes, with no correction. The electrons' responses are plain r²SCAN's. The spectrum is of independent electrons on a finer mesh, with the empty bands raised by HSE06's shift. Tauc's line is fitted where α is 30,000 to 200,000 per cm, and no gap is given where it ends well below the cells' lowest transitions. The index is at 633 nm, from ε∞ in a finite field, with that spectrum's dispersion.", "check_against_measurements": {"summary": "Against measurements on dense films and bulk glasses of oxides and oxynitrides, this method's mean error, and its root-mean-square error in a change, were: density 1% low and 5% (45 cases); Young's modulus 18% low and 21% (29 cases); index 1% high and 3% (34 cases); dielectric constant κ 3% low and 37% (76 cases); Tauc gap 13% low and 23% (31 cases, and 1 with no value). Over amorphous materials of all sorts, they were 1% high and 2% for 50 bond lengths, and 1% high and 13% for 53 coordination numbers. No formation energy or thermal conductivity was compared.", "properties": {"density": {"bar": "met", "least_change_taken_as_resolved": "12%"}, "Young's modulus": {"bar": "missed, with an error in a change of 21% (23% among films), against a bar of 11% and 64% for predicting no change", "least_change_taken_as_resolved": "26%"}, "refractive index": {"bar": "missed, with an error in a change of 4.1% among films, against a bar of 3.5% and 19% for predicting no change", "least_change_taken_as_resolved": "7%"}, "dielectric constant κ": {"bar": "missed, with an error in a change of 37% (45% among films), against a bar of 15% and 90% for predicting no change", "least_change_taken_as_resolved": "57%"}, "Tauc gap": {"bar": "missed, with an error in a change of 23%, against a bar of 9% and 39% for predicting no change", "least_change_taken_as_resolved": "26%"}, "mean bond length": {"bar": "missed, with an error in a change of 2.7% among films, against a bar of 2% and 22% for predicting no change", "least_change_taken_as_resolved": "4%"}, "mean coordination number": {"bar": "missed, with an error in a change of 13% (15% among films), against a bar of 10% and 69% for predicting no change", "least_change_taken_as_resolved": "17%"}}}, "known_limit": "In the comparison with measurements, five of nine films with much La or Zr had a calculated κ of 1.6 to 1.8 times the measured one, though two of LaLuO₃ had a third too little. So a rise in κ that comes from adding either may not be real.", "atoms_in_the_cell": {"N": 10, "O": 53, "Y": 16, "Zr": 22}, "density_g_per_cm3": 5.253, "youngs_modulus_gpa": 127.167, "mean_coordination": 6.105, "mean_bond_length_angstrom": 2.202, "formation_energy_ev_per_atom": -3.389, "static_dielectric_constant": 22.982, "refractive_index": 2.204, "tauc_gap_ev": 3.907, "bulk_modulus_gpa": 109.027, "shear_modulus_gpa": 48.701, "electronic_dielectric_constant": 4.636, "hse06_gap_between_levels_at_gamma_ev": 3.786, "failures": [], "structure_from_the_learned_potential": {"cubic_cell_side_angstrom": 11.183, "positions_angstrom": {"N": [[5.554, 10.923, 10.19], [4.351, 8.256, 9.651], [7.423, 7.675, 9.484], [1.33, 6.555, 7.244], [8.533, 9.818, 3.636], [1.668, 2.26, 0.029], [2.512, 11.179, 9.499], [1.248, 7.064, 10.269], [10.213, 8.966, 10.808], [3.762, 3.045, 7.959]], "O": [[6.836, 2.646, 9.828], [0.268, 0.749, 5.065], [4.435, 4.532, 2.683], [3.166, 9.77, 6.947], [2.124, 4.87, 0.768], [6.806, 6.732, 6.533], [3.939, 5.624, 8.725], [2.784, 1.428, 5.668], [10.854, 9.228, 2.387], [9.836, 6.153, 9.47], [3.75, 6.953, 3.976], [6.078, 4.086, 5.308], [6.937, 3.492, 1.455], [6.42, 6.256, 3.54], [0.452, 9.248, 5.306], [0.943, 3.679, 6.114], [8.944, 3.983, 3.865], [10.098, 3.561, 1.301], [9.952, 1.117, 2.827], [5.884, 9.371, 7.571], [7.862, 6.425, 1.407], [9.112, 4.594, 6.856], [9.309, 2.048, 6.601], [2.131, 9.703, 1.459], [4.837, 1.396, 1.67], [4.834, 9.986, 1.551], [8.78, 0.131, 9.093], [5.813, 8.93, 3.68], [4.275, 2.275, 10.454], [2.446, 7.255, 1.661], [0.291, 9.545, 8.17], [5.096, 7.234, 1.214], [8.909, 10.117, 6.301], [4.285, 7.261, 6.463], [5.348, 0.385, 5.034], [9.053, 7.107, 4.088], [9.619, 3.069, 9.216], [10.72, 0.417, 0.596], [0.808, 6.512, 4.084], [7.659, 0.751, 1.391], [3.471, 4.671, 5.501], [1.15, 4.003, 8.823], [6.772, 2.313, 7.069], [0.967, 3.689, 3.121], [7.6, 1.827, 4.118], [10.614, 6.487, 1.112], [4.886, 4.761, 11.14], [9.429, 7.717, 7.201], [1.852, 1.221, 2.748], [3.004, 9.46, 4.14], [6.541, 5.228, 8.595], [7.883, 8.957, 1.136], [0.557, 1.438, 8.118]], "Y": [[3.356, 6.498, 10.846], [4.76, 2.362, 5.997], [5.976, 8.877, 11.122], [1.378, 10.922, 6.823], [6.149, 0.042, 3.089], [8.008, 9.473, 8.146], [9.214, 0.525, 4.873], [2.41, 5.471, 3.011], [0.26, 4.874, 10.796], [10.988, 10.983, 9.733], [1.177, 10.4, 3.411], [10.318, 5.527, 3.105], [4.874, 9.559, 5.608], [3.565, 3.249, 1.096], [3.233, 0.11, 0.549], [2.106, 7.671, 5.492]], "Zr": [[5.156, 3.862, 9.248], [0.363, 2.066, 1.533], [8.485, 2.643, 2.338], [4.158, 10.069, 8.794], [5.185, 5.93, 5.104], [6.046, 5.335, 1.69], [7.531, 7.971, 2.997], [3.837, 8.489, 2.506], [6.128, 1.351, 0.048], [10.793, 3.255, 7.59], [2.492, 4.863, 7.314], [9.739, 8.584, 5.294], [2.356, 2.061, 9.259], [8.28, 6.126, 7.93], [0.677, 8.144, 0.778], [1.408, 2.333, 4.648], [5.405, 7.133, 8.205], [7.915, 3.435, 5.571], [8.899, 7.372, 10.992], [9.36, 10.378, 1.649], [0.208, 7.551, 8.592], [8.166, 1.922, 8.5]]}}, "structure_relaxed_by_dft": {"cubic_cell_side_angstrom": 11.177, "positions_angstrom": {"N": [[5.526, 10.923, 10.18], [4.352, 8.247, 9.653], [7.429, 7.663, 9.475], [1.321, 6.569, 7.239], [8.512, 9.816, 3.635], [1.648, 2.268, 0.018], [2.503, 11.172, 9.489], [1.252, 7.072, 10.272], [10.196, 8.984, 10.835], [3.754, 3.051, 7.942]], "O": [[6.829, 2.645, 9.838], [0.273, 0.773, 5.047], [4.426, 4.528, 2.689], [3.159, 9.757, 6.935], [2.119, 4.871, 0.777], [6.799, 6.706, 6.515], [3.937, 5.619, 8.731], [2.79, 1.402, 5.676], [10.855, 9.21, 2.414], [9.84, 6.144, 9.463], [3.753, 6.961, 3.972], [6.058, 4.066, 5.279], [6.922, 3.47, 1.446], [6.416, 6.244, 3.533], [0.456, 9.273, 5.297], [0.951, 3.678, 6.116], [8.922, 3.99, 3.859], [10.093, 3.557, 1.298], [9.941, 1.118, 2.813], [5.888, 9.341, 7.57], [7.862, 6.394, 1.402], [9.109, 4.59, 6.852], [9.3, 2.049, 6.602], [2.132, 9.7, 1.452], [4.835, 1.393, 1.677], [4.842, 9.986, 1.543], [8.772, 0.142, 9.097], [5.807, 8.928, 3.667], [4.259, 2.275, 10.451], [2.436, 7.254, 1.667], [0.276, 9.547, 8.173], [5.101, 7.233, 1.21], [8.902, 10.112, 6.294], [4.271, 7.247, 6.462], [5.365, 0.366, 5.053], [9.044, 7.102, 4.074], [9.626, 3.076, 9.226], [10.776, 0.381, 0.621], [0.797, 6.528, 4.077], [7.663, 0.736, 1.384], [3.432, 4.683, 5.476], [1.152, 4.008, 8.816], [6.756, 2.34, 7.081], [0.958, 3.695, 3.122], [7.593, 1.822, 4.117], [10.605, 6.487, 1.101], [4.884, 4.761, 11.139], [9.419, 7.713, 7.186], [1.883, 1.244, 2.743], [3.016, 9.467, 4.134], [6.54, 5.224, 8.584], [7.878, 8.933, 1.132], [0.555, 1.442, 8.105]], "Y": [[3.354, 6.491, 10.849], [4.765, 2.345, 5.994], [5.978, 8.88, 11.112], [1.369, 10.922, 6.812], [6.154, 0.035, 3.099], [8.027, 9.469, 8.14], [9.217, 0.524, 4.872], [2.405, 5.471, 3.018], [0.249, 4.85, 10.793], [10.98, 11.001, 9.731], [1.198, 10.406, 3.402], [10.303, 5.523, 3.098], [4.879, 9.53, 5.61], [3.553, 3.238, 1.109], [3.227, 0.117, 0.536], [2.105, 7.682, 5.485]], "Zr": [[5.159, 3.858, 9.247], [0.367, 2.068, 1.547], [8.478, 2.635, 2.339], [4.149, 10.052, 8.784], [5.184, 5.913, 5.096], [6.044, 5.317, 1.682], [7.521, 7.955, 2.992], [3.844, 8.49, 2.499], [6.128, 1.353, 0.06], [10.781, 3.263, 7.575], [2.494, 4.871, 7.313], [9.738, 8.58, 5.272], [2.35, 2.067, 9.242], [8.283, 6.124, 7.941], [0.683, 8.149, 0.789], [1.433, 2.344, 4.649], [5.404, 7.118, 8.196], [7.905, 3.438, 5.565], [8.898, 7.364, 11.002], [9.367, 10.355, 1.642], [0.207, 7.554, 8.589], [8.163, 1.936, 8.508]]}}, "run_times": ["melt and quench on the learned potential PET-MAD-S 1.6 (with VASP's single points, to correct its pressure), 6 runs (98 to 101 atoms): 4,679 to 12,428 s each on 4 vCPUs (AMD EPYC, Intel Xeon).", "r²SCAN+rVV10 relaxation in VASP, 6 runs (98 to 101 atoms): 347 to 766 s each on 16 vCPUs (AMD EPYC, Intel Xeon).", "r²SCAN response to a field in VASP, 4 runs (98 to 101 atoms): 1,832 to 5,606 s each on 16 vCPUs (AMD EPYC).", "r²SCAN+rVV10 force constants in VASP, 4 runs (98 to 101 atoms): 519 to 761 s each on 16 vCPUs (AMD EPYC).", "r²SCAN+rVV10 elastic constants in VASP, 6 runs (98 to 101 atoms): 1,021 to 10,115 s each on 16 vCPUs (AMD EPYC, Intel Xeon).", "HSE06 levels in VASP, 4 runs (98 to 101 atoms): 352 to 600 s each on 16 vCPUs (AMD EPYC).", "r²SCAN optical spectrum in VASP, 4 runs (98 to 101 atoms): 903 to 2,769 s each on 16 vCPUs (AMD EPYC, Intel Xeon)."]}